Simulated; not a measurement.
{"property": "core-level binding energies and their shifts (XPS)", "surface": "α-cristobalite SiO₂(101) with 2.4 OSiMe₃ and 2.4 OH per nm²", "species": "S (sulfur atom), adsorbed whole. It is bonded to 1 O of the surface. It accepts 2 hydrogen bonds.", "structure_from": "r²SCAN+rVV10 in our DFT code relaxed it, after a search with a learned potential. It's the lowest structure found in which the adsorbate stays whole, but the search also met a lower product of a reaction. In that functional it lies at -0.66 eV from the clean slab and the free adsorbate.", "series": ["Core levels after adsorption of single atoms on α-cristobalite SiO₂(101) with 2.4 OSiMe₃ and 2.4 OH per nm², changing the element", "Core levels after adsorption of S on the metals, nitrides and oxides that meet in selective deposition, changing the surface"], "slab": "The slab was cut from the bulk crystal, with two sheets of tetrahedra. Its lowest layers are held at the bulk's places, and their cut bonds are capped with H. Its top was annealed with the learned potential PET-MAD-S 1.6, and r²SCAN+rVV10 then chose among several forms. SiMe₃ took the place of H in half of the silanols. Here its cell has 64 O, 36 Si, 48 H, 12 C and S in all, on 1.63 nm², which makes 0.61 of the added species per nm². The groups are crowded, and this is one of several ways to place them.", "definition": "A binding energy is the energy that takes one electron out of that atom's core shell, with the other electrons relaxed and the nuclei held, as in the main line of an X-ray photoelectron spectrum (XPS). It counts from the clean face's vacuum level, with the substrate's own lines held where they are on the clean face, as spectra are aligned in practice. A measured spectrum counts from the sample's Fermi level, and so lies several eV lower, so it's the distances between the lines here, the substrate's included, that compare with one. A shift is this line less the other, so that a positive one is a higher binding energy. Its initial-state part is the change in the depth of the shell's Kohn–Sham level without a hole, and its final-state part is the rest, which is negative where the hole is better screened. Satellites, multiplets and vibrations are left out.", "method": "Plane-wave PAW DFT in VASP 6.6.1, in r²SCAN, HSE06 and PBEsol, all on that one structure, with a cutoff of 450 eV, real-space projectors, Gaussian smearing of 0.05 eV, the Γ point, and the Coulomb kernel cut off across the vacuum. The PAW files are O, Si_GW, H, C and S_GW. Each energy is the difference of two self-consistent total energies, with and without the hole (ΔSCF). The hole is spherical and has no spin, and the rest of the core is frozen. The runs have no spin. The electron leaves the slab. Our own classical correction turns the thin slab, with a hole in every cell, into a thick solid with one hole. It treats the hole as a charge in a layered dielectric (after Komsa and Pasquarello, Phys. Rev. Lett. 110, 095505, 2013), whose permittivity is the slab's own answer to a field in r²SCAN. With a hole the bands' fillings are held, with few or no empty bands, so VASP's warnings of too few bands and of their order are expected. The energy is minimised until a step gains under 3 meV, or for at most 16 steps (twice, if those still gain over 30), in PBEsol from the ground state's orbitals, and then in each other functional from the last one's. That aims at the state which grows out of the ground state, though where the hole pulls an empty level down, electrons can drift into it. Charges are Bader's, from critic2, and count the hole's own. They're only a rough guide to a shift, since a hole makes its atom's basin swell, and the border between two atoms of one element moves easily. So a species' gain of Bader electrons overstates what the hole draws from the slab, most of all where its atom is bonded to the surface. A bond here is a distance within about 0.4 Å of the sum of two covalent radii.", "scale": "The calculation gives only differences, so each functional is made to match one measured line of each element, which no shift depends on: S 2p3/2 at 170.2 eV in H2S gas (as given by Jolly, 1980); O 1s at 539.9 eV in H2O gas (as given by Ozaki et al., 2016); Si 2p3/2 at 107.1 eV in SiH4 gas (our estimate from the 107.3 eV that Ozaki et al., 2016 give for Si 2p, which we take for the doublet's centre).", "known_errors": "Our lab check was on OH, water and small molecules on oxides, half of them on TiO₂. r²SCAN missed 14 measured shifts between two lines of one element in one sample by 0.30 eV on average, or 11% of their mean size (HSE06 by 0.31 eV and PBEsol by 0.29 eV), and by 1.1 at most, and had the right sign in 14 of the 14 of 0.2 eV or more. It missed 4 distances between lines of unlike elements by 0.34 eV on average, or 0.16% (HSE06 by 0.26 eV and PBEsol by 0.53 eV), and by 0.5 at most. That met our own marks. It had no case like this one, with such a species on this sort of substrate, so these values' errors may be larger. On the molecules by which we chose the PAW files, r²SCAN's shifts differed on average from those of all-electron PySCF, whose whole core relaxes, by 0.29 eV for S (6%; 6 molecules; 0.05 eV in the final-state part alone), 0.03 eV for O (2%; 8 molecules; 0.05 eV in the final-state part alone) and 0.18 eV for Si (7%; 6 molecules; 0.11 eV in the final-state part alone). In tests on a few insulators and semiconductors, a line moved by 0.03 eV on average and 0.16 at most with the holes twice as far apart, at the same coverage (21 holes, in PBEsol); by 0.03 eV on average and 0.10 at most with a thicker slab (9 holes, in PBEsol); by 0.01 eV on average and 0.08 at most with a finer k-mesh (15 holes, in PBEsol); by 0.03 eV on average and 0.13 at most with a cutoff of 600 eV and exact projectors (9 holes, in r²SCAN). Between our thin slabs of one compound, the distance of the substrate's own lines from each other varies by up to about 0.4 eV (0.7 in SrTiO₃). No shift of a surface species from a free molecule was checked against measurements, and such a one also has the error of the face's vacuum level. The lines are for this coverage, and include the field of the species in the other cells. In three PBEsol tests outside metals, a quarter of the coverage moved a line by 0.14 to 0.37 eV, or 14 to 27% of the species' change to the vacuum level. A line also depends on its structure: bonds 0.02 Å shorter moved one molecule's Hf 4f by 0.22 eV.", "substrate": {"about": "Its own lines are of a hole on one atom near the clean slab's middle, which is only 7 Å under its outermost atoms, moved by their initial-state shifts to the mean of that element's atoms there.", "binding_energy_eV": {"Si 2p3/2": {"r²SCAN": 107.84, "HSE06": 107.87, "PBEsol": 107.58}, "O 1s": {"r²SCAN": 537.27, "HSE06": 537.23, "PBEsol": 537.22}}, "electronic_permittivity_in_the_slab's_middle_in_r²SCAN": 2.2, "change_of_the_vacuum_level_from_the_clean_face's_in_r²SCAN_eV": -0.07}, "lines": [{"line": "S 2p3/2", "atom": "S1", "which_is": "S, bonded to O of the surface", "atoms_like_it_with_itself": 1, "bond_lengths_ang": {"surface O": [1.81]}, "hydrogen_bonds": ["accepted from O, 2.25 Å from the H", "accepted from O, 2.16 Å from the H"], "height_over_the_clean_face's_outermost_heavy_atom_ang": -2.3, "doubt": "Its energy was slow to settle, probably as electrons drifted into a level that the hole pulls down. So every functional's value may include some or all of that transfer, and a measured line may be split, or lie higher. ", "binding_energy_eV": {"r²SCAN": 167.7, "HSE06": 167.81, "PBEsol": 167.73}, "shifts": [{"from": "free H2S's S bonded to 2 H", "eV": {"r²SCAN": -2.5, "HSE06": -2.39, "PBEsol": -2.48}, "initial-state_part_in_r²SCAN_eV": -0.45, "final-state_part_in_r²SCAN_eV": -2.05}], "in_r²SCAN": {"bader_charge_without_and_with_the_hole_e": [-0.13, 0.23], "species'_gain_of_bader_electrons_with_the_hole": 0.63, "correction_for_the_hole's_images_already_included_eV": 2.11}}, {"line": "O 1s", "atom": "O2", "which_is": "surface O bonded to 2 Si, and to S of the species", "atoms_like_it_with_itself": 1, "bond_lengths_ang": {"Si": [1.7, 1.79], "species S": [1.81]}, "height_over_the_clean_face's_outermost_heavy_atom_ang": -2.7, "binding_energy_eV": {"r²SCAN": 538.85, "HSE06": 538.76, "PBEsol": 538.82}, "shifts": [{"from": "the substrate's own line", "eV": {"r²SCAN": 1.58, "HSE06": 1.54, "PBEsol": 1.6}, "initial-state_part_in_r²SCAN_eV": 2.33, "final-state_part_in_r²SCAN_eV": -0.75}], "in_r²SCAN": {"bader_charge_without_and_with_the_hole_e": [-1.45, -0.89], "correction_for_the_hole's_images_already_included_eV": 2.1}}], "agreement_of_the_functionals": {"shifts_whose_sign_they_agree_on": 2, "shifts_whose_sign_they_disagree_on": 0, "their_mean_span": "0.09 eV, or 4% of the shifts' mean size"}, "clean_face's_top_atoms'_binding_energies_in_r²SCAN_eV": ["O bonded to H and Si, 3.3 Å deep: 537.76", "O bonded to 2 Si, 2.7 Å deep: 536.72"], "structure": {"about": "In Å, with z along the outward normal. The atoms with lines are numbered, and the rest of the species and the slab's nearest atoms follow.", "cell_ang": [[12.857, 0.0, 0.0], [-2.052, 12.692, 0.0], [0.0, 0.0, 23.0]], "atoms": ["S1 0.00 0.00 0.00", "O2 1.32 1.17 -0.39", "Si 1.37 1.45 -2.07", "Si 1.84 2.39 0.81", "H -1.99 0.58 -0.60", "H 0.78 -1.95 -0.80", "O 2.71 2.34 -2.09", "H 2.27 -1.09 0.71", "O 0.08 2.28 -2.49", "O 1.50 0.11 -2.92", "C 1.04 3.95 0.23", "H 4.12 1.66 0.12", "C 1.22 1.84 2.45", "C 3.70 2.46 0.73", "H -1.80 1.82 1.46", "O -2.83 0.39 -1.07", "H -0.05 3.84 0.16", "H 1.40 4.26 -0.75", "H 1.55 0.83 2.70", "H 0.13 1.87 2.52", "H 3.59 -0.15 1.44", "O 1.17 -2.83 -1.01", "C 3.09 -1.12 1.43", "O -1.78 -1.65 -2.50", "H 4.03 3.41 0.30"]}, "run_times": ["the ground state of a slab in VASP, in PBEsol and then r²SCAN and then HSE06, with its answer to a field (161 atoms): 2,028 s on 16 vCPUs (AMD EPYC).", "a core hole of a slab in VASP, in PBEsol and then r²SCAN and then HSE06, 2 runs (161 atoms): 828 to 1,298 s each on 16 vCPUs (AMD EPYC, Intel Xeon)."]}